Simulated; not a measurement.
{"material": "amorphous Ta₀.₈Zr₀.₂O₂.₄ on Si", "family": "amorphous insulators on silicon, germanium and other cubic channels", "design": {"channel": "Si", "host": "Ta", "guest": "Zr", "share": 0.2, "nitrogen": 0}, "what": "one cell of amorphous Ta₀.₈Zr₀.₂O₂.₄", "formula": "Ta24Zr6O72", "method": "Quenched from the melt with the learned potential PET-MAD, which also gave the vibrations, and relaxed with its cell in r²SCAN (our DFT code). The gap with vibrations is from one snapshot, so its difference from the gap at rest is noisy. A gap is at Γ. It passes over one filled level for every 20 anions, and up to as many empty ones that are spread over fewer than ten atoms. The optical permittivity is from r²SCAN in VASP.", "check_against_measurements": {"summary": "This method failed its check, against internal photoemission from one group on 12 channels and photoemission from seven groups on silicon. Between channels, a change in the insulator's conduction edge over the channel's valence edge was 0.68 eV off (root mean square), where 0.5 was allowed and predicting no change gives 0.70. A change of insulator was 0.69 eV off for electrons, against 0.64, and 0.87 for holes, against 0.92. Without silica, both were about twice as far off as predicting no change. Against internal photoemission, the conduction edges of insulators other than silica lay 0.5 eV too low on silicon, on average, and 0.5 eV too high on germanium. Barriers for holes were 0.7 eV too high on average, and Al₂O₃'s and HfO₂'s on silicon 0.9 to 2.3 eV too high. Nine of the alloy channels weren't compared, SiGe among them. The channel's gap, which the barrier for electrons subtracts, is unchecked, as are the density, the permittivity and the bonds.", "properties": {}}, "caveats": ["By our own rule, a cell is partly crystallised if its cations' strongest Bragg peak is over half a perfect crystal's. Glassy ones have 0.15 to 0.4 of it, and some lie between.", "The hybrid's gaps of these glasses can miss those of real films by about 2 eV either way. Silica's is 9.9 eV against a measured 8.9 (Afanas'ev and Stesmans, 2000)."], "quench_ps": 13.8, "partly_crystallised": false, "density_g_cm3": 6.747, "optical_permittivity_zz": 4.056, "gap_ev": {"r2scan": 4.056, "hse06": 5.139, "dielectric_dependent_pbe0": 5.876, "dielectric_dependent_pbe0_with_vibrations": 5.586}, "cations": {"Ta": {"anions_around": 5.583, "median_bond_angstrom": 1.938}, "Zr": {"anions_around": 6.667, "median_bond_angstrom": 2.147}}, "largest_force_left_ev_angstrom": 0.191, "structure_from_learned_potential": {"lattice_angstrom": [[11.501, 0.0, 0.0], [0.0, 11.501, 0.0], [0.0, 0.0, 11.501]], "sites_fractional": [["Ta", 0.0479, 0.5544, 0.108], ["O", 0.898, 0.8734, 0.9153], ["Ta", 0.925, 0.5005, 0.5125], ["O", 0.7346, 0.9233, 0.5688], ["Zr", 0.8033, 0.2063, 0.4138], ["O", 0.7625, 0.3129, 0.2475], ["O", 0.1978, 0.0046, 0.8479], ["Ta", 0.6032, 0.6932, 0.7058], ["O", 0.5398, 0.7081, 0.9026], ["O", 0.3119, 0.1356, 0.6443], ["O", 0.1984, 0.9415, 0.5854], ["Ta", 0.8144, 0.7837, 0.5003], ["O", 0.4244, 0.9836, 0.4738], ["O", 0.9935, 0.0102, 0.7042], ["O", 0.6729, 0.5614, 0.7883], ["Ta", 0.4633, 0.3264, 0.8791], ["Zr", 0.7217, 0.9649, 0.2432], ["Ta", 0.9332, 0.0819, 0.1214], ["Ta", 0.0341, 0.9463, 0.8417], ["Ta", 0.6642, 0.1145, 0.9417], ["O", 0.8514, 0.6242, 0.4375], ["O", 0.1944, 0.5578, 0.7537], ["O", 0.3691, 0.5315, 0.3059], ["O", 0.5308, 0.9765, 0.2272], ["O", 0.8988, 0.3551, 0.4421], ["O", 0.902, 0.9154, 0.1521], ["O", 0.2491, 0.3599, 0.6093], ["O", 0.0799, 0.5111, 0.4667], ["O", 0.9839, 0.6118, 0.6407], ["Ta", 0.2232, 0.5057, 0.3755], ["O", 0.0047, 0.4511, 0.8146], ["O", 0.5147, 0.4547, 0.9625], ["Zr", 0.5618, 0.3127, 0.5772], ["Ta", 0.2615, 0.2375, 0.5107], ["O", 0.9002, 0.6431, 0.8545], ["O", 0.3928, 0.8462, 0.0165], ["O", 0.5425, 0.0076, 0.9398], ["Ta", 0.6784, 0.0375, 0.664], ["Ta", 0.79, 0.354, 0.0795], ["O", 0.2472, 0.0801, 0.0992], ["Ta", 0.4775, 0.8646, 0.8814], ["O", 0.5216, 0.0431, 0.6727], ["O", 0.8438, 0.0999, 0.2665], ["Ta", 0.4704, 0.611, 0.4255], ["O", 0.304, 0.5879, 0.5057], ["O", 0.6124, 0.8498, 0.7606], ["O", 0.0647, 0.1179, 0.2066], ["O", 0.6589, 0.252, 0.0378], ["O", 0.4484, 0.6293, 0.7217], ["Ta", 0.5914, 0.5961, 0.0198], ["O", 0.556, 0.6965, 0.5447], ["O", 0.3117, 0.4103, 0.8515], ["O", 0.1222, 0.157, 0.5175], ["O", 0.1384, 0.416, 0.0555], ["O", 0.6969, 0.8412, 0.1151], ["Zr", 0.3475, 0.5028, 0.6705], ["O", 0.9632, 0.6989, 0.1075], ["O", 0.0933, 0.7996, 0.7968], ["O", 0.6558, 0.093, 0.374], ["Ta", 0.2164, 0.1287, 0.9496], ["Ta", 0.84, 0.7911, 0.0471], ["O", 0.1362, 0.5681, 0.2445], ["O", 0.4852, 0.4655, 0.5339], ["O", 0.9077, 0.0911, 0.4934], ["O", 0.2807, 0.8921, 0.2314], ["O", 0.6572, 0.4658, 0.1313], ["O", 0.7899, 0.4031, 0.9177], ["O", 0.3756, 0.8819, 0.7575], ["Ta", 0.8286, 0.5049, 0.7982], ["O", 0.1083, 0.5963, 0.9528], ["Ta", 0.1505, 0.4251, 0.8927], ["Ta", 0.0543, 0.6412, 0.7811], ["O", 0.1335, 0.2579, 0.8925], ["Ta", 0.6156, 0.3885, 0.2811], ["O", 0.5066, 0.2719, 0.2647], ["Ta", 0.1997, 0.03, 0.2599], ["O", 0.9583, 0.8498, 0.5243], ["O", 0.2329, 0.3457, 0.3788], ["O", 0.7588, 0.7064, 0.6359], ["Zr", 0.4386, 0.8294, 0.1913], ["O", 0.4477, 0.7507, 0.3449], ["O", 0.4433, 0.2262, 0.49], ["Zr", 0.4858, 0.1048, 0.3519], ["O", 0.702, 0.1831, 0.5881], ["O", 0.8302, 0.443, 0.6463], ["O", 0.5943, 0.5408, 0.343], ["O", 0.5062, 0.6683, 0.1289], ["O", 0.7607, 0.0525, 0.0578], ["O", 0.913, 0.4674, 0.1215], ["O", 0.4744, 0.375, 0.7224], ["Ta", 0.0424, 0.0033, 0.5262], ["O", 0.0334, 0.0525, 0.9796], ["O", 0.2959, 0.1267, 0.3446], ["Ta", 0.3526, 0.9834, 0.6198], ["O", 0.8999, 0.2349, 0.0625], ["O", 0.7453, 0.651, 0.0162], ["O", 0.5864, 0.2271, 0.8317], ["O", 0.7536, 0.0638, 0.8116], ["O", 0.0966, 0.968, 0.3731], ["O", 0.7538, 0.8402, 0.3575], ["O", 0.6635, 0.34, 0.4367], ["O", 0.3649, 0.1999, 0.931]]}, "structure_after_r2scan": {"lattice_angstrom": [[11.826, -0.364, 0.416], [-0.364, 11.153, 0.137], [0.416, 0.137, 11.302]], "sites_fractional": [["Ta", 0.0508, 0.5662, 0.1261], ["O", 0.8927, 0.8803, 0.8917], ["Ta", 0.9292, 0.4966, 0.5377], ["O", 0.7271, 0.9213, 0.5701], ["Zr", 0.7912, 0.2096, 0.4044], ["O", 0.7643, 0.3161, 0.24], ["O", 0.1926, 0.0288, 0.8267], ["Ta", 0.6058, 0.6964, 0.7197], ["O", 0.5137, 0.6961, 0.8855], ["O", 0.2982, 0.1476, 0.6252], ["O", 0.1787, 0.9427, 0.5831], ["Ta", 0.8053, 0.7809, 0.505], ["O", 0.407, 0.9749, 0.4868], ["O", 0.9879, 0.032, 0.6849], ["O", 0.6434, 0.5521, 0.801], ["Ta", 0.443, 0.3089, 0.8907], ["Zr", 0.7165, 0.9482, 0.2346], ["Ta", 0.9401, 0.0911, 0.1173], ["Ta", 0.0306, 0.9542, 0.8169], ["Ta", 0.6598, 0.1031, 0.9534], ["O", 0.8603, 0.6213, 0.4669], ["O", 0.2248, 0.6014, 0.7229], ["O", 0.2996, 0.6511, 0.273], ["O", 0.5434, 0.94, 0.2212], ["O", 0.8911, 0.3602, 0.4543], ["O", 0.9145, 0.9231, 0.1232], ["O", 0.2551, 0.3684, 0.5895], ["O", 0.0917, 0.5225, 0.5027], ["O", 0.9734, 0.6143, 0.6845], ["Ta", 0.2176, 0.5384, 0.3841], ["O", 0.0504, 0.456, 0.8304], ["O", 0.5001, 0.4369, 0.9774], ["Zr", 0.5456, 0.2716, 0.5777], ["Ta", 0.2707, 0.248, 0.4786], ["O", 0.9326, 0.6514, 0.8986], ["O", 0.3746, 0.812, 0.0356], ["O", 0.5369, 0.9858, 0.9608], ["Ta", 0.661, 0.0315, 0.6673], ["Ta", 0.8027, 0.3616, 0.0621], ["O", 0.2305, 0.9893, 0.0795], ["Ta", 0.4535, 0.8543, 0.895], ["O", 0.5136, 0.0808, 0.6593], ["O", 0.8503, 0.1003, 0.2612], ["Ta", 0.5073, 0.6104, 0.466], ["O", 0.3382, 0.5815, 0.4916], ["O", 0.5902, 0.8665, 0.7549], ["O", 0.0934, 0.1295, 0.1544], ["O", 0.6782, 0.25, 0.0337], ["O", 0.4646, 0.6463, 0.6557], ["Ta", 0.5965, 0.5782, 0.0041], ["O", 0.6425, 0.6851, 0.5381], ["O", 0.3133, 0.4319, 0.8579], ["O", 0.1297, 0.1642, 0.4859], ["O", 0.1386, 0.4228, 0.0954], ["O", 0.7283, 0.7976, 0.1299], ["Zr", 0.3509, 0.4877, 0.6708], ["O", 0.9719, 0.7111, 0.1163], ["O", 0.1, 0.8087, 0.7996], ["O", 0.6447, 0.0792, 0.3647], ["Ta", 0.1885, 0.1075, 0.9704], ["Ta", 0.8588, 0.7779, 0.0309], ["O", 0.093, 0.5698, 0.2793], ["O", 0.5021, 0.4493, 0.5557], ["O", 0.9083, 0.0999, 0.4751], ["O", 0.3242, 0.9201, 0.2712], ["O", 0.6676, 0.4724, 0.1206], ["O", 0.801, 0.4426, 0.9144], ["O", 0.3612, 0.8925, 0.7735], ["Ta", 0.8226, 0.5758, 0.7982], ["O", 0.1379, 0.6073, 0.9666], ["Ta", 0.1621, 0.4202, 0.9296], ["Ta", 0.0862, 0.6367, 0.7976], ["O", 0.1313, 0.2563, 0.9232], ["Ta", 0.6114, 0.3714, 0.2709], ["O", 0.518, 0.2425, 0.2384], ["Ta", 0.2086, 0.0235, 0.2474], ["O", 0.9477, 0.8545, 0.5262], ["O", 0.2553, 0.3827, 0.3578], ["O", 0.7741, 0.7154, 0.696], ["Zr", 0.4184, 0.7762, 0.2123], ["O", 0.4944, 0.7412, 0.366], ["O", 0.4376, 0.2228, 0.4593], ["Zr", 0.4751, 0.0664, 0.3348], ["O", 0.7053, 0.1812, 0.5834], ["O", 0.8272, 0.456, 0.6738], ["O", 0.5463, 0.511, 0.3351], ["O", 0.5195, 0.6561, 0.1174], ["O", 0.7511, 0.0389, 0.0657], ["O", 0.9164, 0.4747, 0.1229], ["O", 0.4453, 0.3298, 0.7259], ["Ta", 0.0291, 0.0149, 0.5118], ["O", 0.0219, 0.0527, 0.9563], ["O", 0.2981, 0.1443, 0.3142], ["Ta", 0.3206, 0.9874, 0.6303], ["O", 0.9049, 0.2393, 0.0407], ["O", 0.7379, 0.6687, 0.9509], ["O", 0.5602, 0.2094, 0.867], ["O", 0.737, 0.0704, 0.8079], ["O", 0.0889, 0.9657, 0.3516], ["O", 0.7774, 0.8365, 0.3578], ["O", 0.6511, 0.3264, 0.4283], ["O", 0.335, 0.198, 0.9689]]}, "run_times": ["r²SCAN and HSE06 on the channel's crystal in our DFT code (8 atoms): 26 s on 16 vCPUs (Intel Xeon).", "melt, quench and vibrations of the glass with PET-MAD, 6 runs (102 atoms): 1,715 to 2,335 s each on 4 vCPUs (AMD EPYC).", "r²SCAN relaxation of the glass in our DFT code, 6 runs (102 atoms): 155 to 706 s each on 16 vCPUs (AMD EPYC, Intel Xeon).", "levels of the glass in our DFT code, once with HSE06 and twice with dielectric-dependent PBE0, 6 runs (102 atoms): 249 to 494 s each on 16 vCPUs (AMD EPYC, Intel Xeon).", "melt and quench of the insulator on the channel with PET-MAD, 10 runs (206 atoms): 583 to 1,269 s each on 16 vCPUs (AMD EPYC, Intel Xeon).", "r²SCAN relaxation of the stack in our DFT code, 10 runs (206 atoms): 92 to 296 s each on 16 vCPUs (AMD EPYC, Intel Xeon)."]}